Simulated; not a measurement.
{"property": "binding energies and charge levels of a defect pair", "host": "wurtzite AlN", "formula": "AlN", "space_group": "P6_3mc", "defect": "an interstitial N next to an interstitial N", "symbol": "N_i–N_i", "method": "The defects' values and the gaps are calculated by DFT, and not measured. The main ones are the hybrid HSE06's, with PBE0's and r²SCAN's beside them where those were obtained. The program is the DFT code, a plane-wave PAW code, at 420 eV, with one mean-value k-point in each supercell. In every functional the cell is held at r²SCAN's lattice, and the host's sites and the distances between them are r²SCAN's. At each charge r²SCAN relaxed many starts in the small cell (sites, bonds made or broken, spins and random moves), and the best of those in the main cell. HSE06 then relaxed the best few at the charges that might be stable, with further starts where a carrier might settle on one atom. PBE0, whose gap is wider, relaxed HSE06's lowest states again. Charged cells have Kumagai and Oba's correction (Phys. Rev. B 89, 195205), by our own code, with the static permittivity. Band edges are the perfect crystal's in the same functional, a hybrid's from a coarse mesh plus r²SCAN's change to a fine one, and they aren't shifted to the measured gap. As a check of the size, r²SCAN's lowest structures were relaxed again in the large cell. There is no spin–orbit coupling, dispersion term or vibrational energy. Each run's spin is collinear and fixed. Open shells with no net spin were tried only on dangling bonds in a covalent crystal, or where some moments had turned over by themselves. Holes on separate anions were mostly tried only with parallel spins, so their net spin is undecided.", "known_error": "Against 60 measured levels of pairs, most of them in Si and none a deep one in an oxide, this method's HSE06 missed by 0.09 eV on average and by at most 0.42, so close levels or spins may be in the wrong order, and 14 of the 60 came out metastable or at or beyond a band's edge. Against 18 measured binding energies HSE06 missed by 0.21 eV on average and by at most 0.74, nearly always binding too strongly. Other functionals' values weren't checked against measurements. Levels in wide-gap oxides and nitrides are probably less sure, since they move with the share of exact exchange. The large cell moved about 95% of r²SCAN's levels and bindings by 0.09 eV or less, though it tends to move a layered host's further. Searching 61 defects again, with three times the random moves, found a lower state in HSE06 for 5 of them, by 0.2 to 0.5 eV, and at 7 of 183 stable charges.", "definitions": "The two parts are nearest neighbours of their kinds of site, and an interstitial lies beside its partner or on an atom beside it. A binding energy is the separate parts' energy less the pair's, so it's positive where they attract. At a fixed charge the parts share it in the cheapest way that their counted states allow, which may leave a hole (h⁺) or an electron (e⁻) to the crystal. At a given Fermi level each has its own stable charge, and electrons come and go at that level. A neutral defect is the lowest of its neutral state and its charged ones with their carriers given to the crystal, at the band's edge or self-trapped. Each charge has the lowest sites, shape and spin that were found for it, so a level may join states on unlike sites. Levels are thermodynamic. Stable charges, structures and unlabelled values are HSE06's. A level at or just beyond an edge is of a localised state, and may lie inside the real gap, above all where HSE06's is too narrow. Another functional's values are for the same charges, from its own valence band, and may lie outside its own gap. They're left out where no such state was obtained in it, or its lowest isn't counted. A state isn't counted if a carrier has over 30% of its weight spread on the far half of the atoms, so shallow, hydrogen-like levels are missing, and such a donor or acceptor shows as charged across the gap. Nor is one in which the host breaks down at an extreme charge, by joining its anions with more holes than the parts bring or by further atoms leaving their sites, though most that have a milder charge's shape do count, as do most pairs with v_O at +2. Such states weren't searched in full. A state's energy is its cell's less the perfect cell's, with its electrons exchanged at the valence band's top and no reservoir for its atoms. Its nearest atoms are in Å from its middle. An atom's moment is the spin in its share of the cell, which can be a neighbour's dangling bond's. A small v is a vacancy.", "notes_with_values_in_HSE06_unless_they_name_another_method": ["Some of these results are doubtful; see the notes after them."], "band_gap_eV": {"HSE06": 5.6, "PBE0": 6.32, "r2SCAN": 4.88}, "binding_energies": {"at_fixed_charge": [{"reaction": "N_i(+1) + N_i(+1) → N_i–N_i(+2)", "binding_eV": {"HSE06": 1.92, "PBE0": 1.91, "r2SCAN": 1.67, "r2SCAN_in_the_large_cell": 1.74}}, {"reaction": "N_i(0) + N_i(+1) → N_i–N_i(+1)", "binding_eV": {"HSE06": 2.08, "PBE0": 2.07, "r2SCAN": 1.8, "r2SCAN_in_the_large_cell": 1.84}}, {"reaction": "N_i(0) + N_i(0) → N_i–N_i(0)", "binding_eV": {"HSE06": 1.62, "PBE0": 1.61, "r2SCAN": 1.62, "r2SCAN_in_the_large_cell": 1.63}}, {"reaction": "N_i(-1) + N_i(0) → N_i–N_i(-1)", "binding_eV": {"HSE06": 0.91, "PBE0": 0.91, "r2SCAN": 0.89, "r2SCAN_in_the_large_cell": 0.9}}, {"reaction": "N_i(-1) + N_i(-1) → N_i–N_i(-2)", "binding_eV": {"HSE06": 0.17, "PBE0": 0.17, "r2SCAN": 0.2, "r2SCAN_in_the_large_cell": 0.29}}, {"reaction": "N_i(-3) + N_i(-1) → N_i–N_i(-4)", "binding_eV": {"HSE06": -0.21, "PBE0": -0.21, "r2SCAN": -0.21, "r2SCAN_in_the_large_cell": -0.05}}], "by_fermi_level_in_HSE06": [{"fermi_level": "the valence band's top", "reaction": "N_i(+3) + N_i(+3) + 4 e⁻ → N_i–N_i(+2)", "binding_eV": {"HSE06": 0.68}}, {"fermi_level": "mid-gap", "reaction": "N_i(-1) + N_i(-1) → N_i–N_i(0) + 2 e⁻", "binding_eV": {"HSE06": 1.45}}, {"fermi_level": "the conduction band's bottom", "reaction": "N_i(-3) + N_i(-3) → N_i–N_i(-4) + 2 e⁻", "binding_eV": {"HSE06": -1.38}}], "between_neutral_defects_in_HSE06": {"binding_eV": {"HSE06": 1.62}, "with_their_carriers_in_the_crystal": []}}, "stable_charges_in_HSE06": [2, 1, 0, -1, -2, -4], "charge_transition_levels": [{"transition": "(+2/+1)", "above_valence_band_eV": {"HSE06": 2.07, "PBE0": 2.44, "r2SCAN": 1.57, "r2SCAN_in_the_large_cell": 1.6}, "below_conduction_band_in_HSE06_eV": 3.53}, {"transition": "(+1/0)", "above_valence_band_eV": {"HSE06": 2.68, "PBE0": 3.07, "r2SCAN": 1.88, "r2SCAN_in_the_large_cell": 1.92}, "below_conduction_band_in_HSE06_eV": 2.92}, {"transition": "(0/-1)", "above_valence_band_eV": {"HSE06": 3.42, "PBE0": 3.79, "r2SCAN": 2.86, "r2SCAN_in_the_large_cell": 2.87}, "below_conduction_band_in_HSE06_eV": 2.18}, {"transition": "(-1/-2)", "above_valence_band_eV": {"HSE06": 3.46, "PBE0": 3.83, "r2SCAN": 2.82, "r2SCAN_in_the_large_cell": 2.75}, "below_conduction_band_in_HSE06_eV": 2.14}, {"transition": "(-2/-4)", "above_valence_band_eV": {"HSE06": 5.2, "PBE0": 5.58, "r2SCAN": 4.61, "r2SCAN_in_the_large_cell": 4.59}, "below_conduction_band_in_HSE06_eV": 0.39}], "levels_of_metastable_charges_between": [{"transition": "(-3/-4)", "above_valence_band_eV": {"HSE06": 4.46, "r2SCAN": 4.01}, "below_conduction_band_in_HSE06_eV": 1.14}], "levels_at_or_just_beyond_an_edge_in_HSE06": [{"transition": "(-4/-6)", "above_valence_band_eV": {"HSE06": 5.92, "r2SCAN": 5.08}, "below_conduction_band_in_HSE06_eV": -0.32}], "parts_alone": {"N_i": {"stable_charges_in_HSE06": [3, 2, 1, 0, -1, -3], "charge_transition_levels": [{"transition": "(+3/+2)", "above_valence_band_eV": {"HSE06": 0.1, "PBE0": 0.47, "r2SCAN": -0.53, "r2SCAN_in_the_large_cell": -0.49}, "below_conduction_band_in_HSE06_eV": 5.5}, {"transition": "(+2/+1)", "above_valence_band_eV": {"HSE06": 0.52, "PBE0": 0.89, "r2SCAN": -0.03, "r2SCAN_in_the_large_cell": -0.04}, "below_conduction_band_in_HSE06_eV": 5.08}, {"transition": "(+1/0)", "above_valence_band_eV": {"HSE06": 2.23, "PBE0": 2.6, "r2SCAN": 1.7, "r2SCAN_in_the_large_cell": 1.7}, "below_conduction_band_in_HSE06_eV": 3.37}, {"transition": "(0/-1)", "above_valence_band_eV": {"HSE06": 2.71, "PBE0": 3.09, "r2SCAN": 2.13, "r2SCAN_in_the_large_cell": 2.14}, "below_conduction_band_in_HSE06_eV": 2.89}, {"transition": "(-1/-3)", "above_valence_band_eV": {"HSE06": 5.01, "PBE0": 5.4, "r2SCAN": 4.4, "r2SCAN_in_the_large_cell": 4.42}, "below_conduction_band_in_HSE06_eV": 0.58}], "levels_of_metastable_charges_between": [{"transition": "(-2/-3)", "above_valence_band_eV": {"HSE06": 4.2, "r2SCAN": 3.72}, "below_conduction_band_in_HSE06_eV": 1.39}]}}, "states": [{"method": "HSE06", "charge": 4, "stable_for_fermi_levels_eV": null, "net_spin_μB": 0, "structure": "One N lies between the sites, with 3 N at 1.28 to 1.40 Å and 1 Al at 2.24 Å. One N lies 0.97 Å from a 4-fold site of N, with 2 N at 1.28 to 1.31 Å and 1 Al at 1.95 Å. Those two atoms are 1.28 Å apart. Of the host's other atoms, these have drawn together: Al–Al from 3.07 to 2.50 Å, Al–Al from 3.07 to 2.54 Å, Al–N from 3.08 to 2.10 Å, Al–N from 3.08 to 2.13 Å and N–Al from 3.08 to 2.02 Å. Of the host's other atoms, these have drawn apart: N–Al from 1.90 to 2.85 Å, Al–N from 1.90 to 2.82 Å and Al–N from 1.90 to 3.10 Å.", "energy_eV": {"HSE06": -762.667}, "of_which_Kumagai_Oba_correction_eV": 3.393}, {"method": "HSE06", "charge": 3, "stable_for_fermi_levels_eV": null, "net_spin_μB": 1, "structure": "One N lies between the sites, with 2 N at 1.28 to 1.35 Å and 1 Al at 1.96 Å. One N lies between the sites, with 2 N at 1.28 to 1.35 Å and 1 Al at 1.96 Å. Those two atoms are 1.28 Å apart. Of the host's other atoms, these have drawn together: Al–N from 3.08 to 2.30 Å and Al–N from 3.08 to 2.30 Å. Of the host's other atoms, these have drawn apart: Al–N from 1.90 to 2.91 Å and Al–N from 1.90 to 2.90 Å. Its largest moments, in μB, are 0.57 on N and 0.21 on N.", "energy_eV": {"HSE06": -763.298}, "of_which_Kumagai_Oba_correction_eV": 2.048}, {"method": "HSE06", "charge": 2, "stable_for_fermi_levels_eV": [0.0, 2.07], "net_spin_μB": 0, "structure": "One N lies 0.93 Å from a 4-fold site of Al, with 2 N at 1.26 to 1.33 Å and 1 Al at 1.83 Å. One N lies 0.98 Å from a 4-fold site of N, with 2 N at 1.26 to 1.36 Å and 1 Al at 1.88 Å. Those two atoms are 1.26 Å apart. Of the host's other atoms, these have drawn together: Al–Al from 3.11 to 2.60 Å. Of the host's other atoms, these have drawn apart: N–Al from 1.89 to 2.98 Å and Al–N from 1.89 to 2.87 Å.", "energy_eV": {"HSE06": -764.207}, "of_which_Kumagai_Oba_correction_eV": 1.036, "nearest_atoms": ["N -0.05 0.03 -0.63", "N 0.05 -0.03 0.63", "N -1.05 0.61 -1.27", "N 1.18 -0.69 0.97", "Al 1.51 -0.89 -0.95", "Al -1.18 0.69 1.86", "Al -2.55 -0.47 -0.69", "Al -0.89 2.46 -0.69", "N -2.49 -0.43 1.18", "N -0.89 2.38 1.19"], "next_state_found": {"method": "HSE06", "higher_by_eV": {"HSE06": 0.42}, "net_spin_μB": 0, "structure": "One N lies between the sites, with 2 N at 1.27 to 1.35 Å and 2 Al at 1.94 to 2.29 Å. One N lies between the sites, with 2 N at 1.27 to 1.35 Å and 2 Al at 1.94 to 2.29 Å. Those two atoms are 1.27 Å apart. Of the host's other atoms, these have drawn apart: Al–N from 1.90 to 2.90 Å and Al–N from 1.90 to 2.90 Å."}}, {"method": "HSE06", "charge": 1, "stable_for_fermi_levels_eV": [2.07, 2.68], "net_spin_μB": 1, "structure": "One N lies between the sites, with 2 N at 1.34 to 1.39 Å and 1 Al at 1.78 Å. One N lies 0.96 Å from a 4-fold site of N, with 2 N at 1.34 to 1.39 Å and 2 Al at 1.81 to 2.28 Å. Those two atoms are 1.34 Å apart. Of the host's other atoms, these have drawn apart: N–Al from 1.89 to 2.95 Å and N–Al from 1.89 to 2.89 Å. Its largest moments, in μB, are 0.42 on N and 0.32 on N.", "energy_eV": {"HSE06": -762.137}, "of_which_Kumagai_Oba_correction_eV": 0.309, "nearest_atoms": ["N -0.16 0.07 -0.65", "N 0.16 -0.07 0.65", "N 0.10 1.25 -1.34", "N 0.08 -1.43 0.95", "Al 0.03 -1.67 -0.96", "Al 0.10 1.33 1.79", "Al -1.56 1.94 -0.75", "N 1.73 1.97 1.15"], "next_state_found": {"method": "HSE06", "higher_by_eV": {"HSE06": 0.08}, "net_spin_μB": 1, "structure": "One N lies between the sites, with 2 N at 1.34 to 1.39 Å and 1 Al at 1.78 Å. One N lies 0.96 Å from a 4-fold site of N, with 2 N at 1.34 to 1.39 Å and 2 Al at 1.81 to 2.28 Å. Those two atoms are 1.34 Å apart. Of the host's other atoms, these have drawn apart: N–Al from 1.89 to 2.94 Å and N–Al from 1.89 to 2.88 Å. Its largest moments, in μB, are 0.42 on N and 0.32 on N."}}, {"method": "HSE06", "charge": 0, "stable_for_fermi_levels_eV": [2.68, 3.42], "net_spin_μB": 0, "structure": "One N lies between the sites, with 1 N at 1.24 Å and 2 Al at 1.89 to 1.91 Å. One N lies 0.85 Å from a 4-fold site of N, with 2 N at 1.24 to 1.37 Å and 2 Al at 1.82 to 2.29 Å. Those two atoms are 1.24 Å apart. Of the host's other atoms, these have drawn apart: N–Al from 1.89 to 2.98 Å.", "energy_eV": {"HSE06": -759.457}, "of_which_Kumagai_Oba_correction_eV": 0, "nearest_atoms": ["N -0.34 0.11 -0.50", "N 0.34 -0.11 0.50", "N 0.82 -1.40 0.48", "Al 0.71 1.44 1.38", "Al 0.72 -1.02 -1.58", "Al -0.79 1.81 -1.23", "N 0.85 0.94 -2.03", "Al -0.88 -1.93 1.20", "Al -2.27 -0.85 -1.34", "N -0.89 2.10 0.72", "N -2.34 -0.88 0.60", "N -0.86 -1.91 -2.07", "N -2.36 0.95 -1.93"], "next_state_found": {"method": "HSE06", "higher_by_eV": {"HSE06": 0.04}, "net_spin_μB": 0, "structure": "One N lies between the sites, with 2 N at 1.46 Å and 2 Al at 1.79 to 1.95 Å. One N lies between the sites, with 2 N at 1.45 to 1.46 Å and 2 Al at 1.81 to 2.10 Å. Those two atoms are 1.46 Å apart. Of the host's other atoms, these have drawn apart: N–Al from 1.89 to 2.76 Å and Al–N from 1.89 to 2.80 Å."}}, {"method": "HSE06", "charge": -1, "stable_for_fermi_levels_eV": [3.42, 3.46], "net_spin_μB": 1, "structure": "One N lies between the sites, with 1 N at 1.32 Å and 3 Al at 1.91 to 2.04 Å. One N lies 0.91 Å from a 4-fold site of N, with 2 N at 1.32 to 1.42 Å and 2 Al at 1.80 to 2.04 Å. Those two atoms are 1.32 Å apart. Of the host's other atoms, these have drawn apart: N–Al from 1.89 to 2.94 Å. Its largest moments, in μB, are 0.47 on N, 0.22 on N and 0.10 on N.", "energy_eV": {"HSE06": -756.037}, "of_which_Kumagai_Oba_correction_eV": 0.087, "nearest_atoms": ["N -0.36 0.11 -0.54", "N 0.36 -0.11 0.54", "N 1.04 -1.34 0.35", "Al 0.91 1.45 1.25", "Al 0.90 -0.88 -1.58", "Al -0.57 1.83 -1.32", "Al -2.02 -0.75 -1.37", "Al -0.67 -1.78 1.09", "N 1.07 1.04 -2.12", "N -2.24 -0.85 0.56", "N -0.66 2.20 0.62", "N -2.18 1.04 -2.05", "Al -2.10 1.02 1.07", "N -0.64 -1.83 -2.18"], "next_state_found": {"method": "HSE06", "higher_by_eV": {"HSE06": 0.14}, "net_spin_μB": 1, "structure": "One N lies between the sites, with 1 N at 1.34 Å and 3 Al at 1.99 to 2.06 Å. One N lies 0.78 Å from a 4-fold site of N, with 2 N at 1.34 to 1.40 Å and 2 Al at 1.88 to 1.93 Å. Those two atoms are 1.34 Å apart. Of the host's other atoms, these have drawn apart: Al–N from 1.90 to 3.09 Å. Its largest moments, in μB, are 0.49 on N and 0.24 on N."}}, {"method": "HSE06", "charge": -2, "stable_for_fermi_levels_eV": [3.46, 5.2], "net_spin_μB": 0, "structure": "One N lies between the sites, with 1 N at 1.51 Å and 4 Al at 1.76 to 2.09 Å. One N lies 0.89 Å from a 4-fold site of N, with 1 N at 1.49 Å and 4 Al at 1.76 to 2.11 Å. Those two atoms are 2.62 Å apart. Of the host's other atoms, these have drawn apart: N–Al from 1.89 to 2.76 Å and Al–N from 1.89 to 2.90 Å.", "energy_eV": {"HSE06": -752.576}, "of_which_Kumagai_Oba_correction_eV": 0.568, "nearest_atoms": ["N 0.48 0.28 1.19", "N -0.48 -0.28 -1.19", "N 1.44 0.88 0.22", "N -1.25 -0.69 -2.42", "Al 1.01 0.62 -1.52", "Al -1.01 -0.57 0.76", "Al 0.65 0.40 3.12", "Al 2.36 -0.45 1.02", "Al -0.88 -2.27 -1.52", "Al -2.42 0.42 -1.52", "Al 0.78 2.35 1.01", "N -1.00 -0.55 2.90"], "next_state_found": {"method": "HSE06", "higher_by_eV": {"HSE06": 0.57}, "net_spin_μB": 0, "structure": "One N lies between the sites, with 1 N at 1.42 Å and 4 Al at 1.86 to 2.25 Å. One N lies between the sites, with 2 N at 1.42 to 1.46 Å and 2 Al at 1.79 to 1.90 Å. Those two atoms are 1.42 Å apart. Of the host's other atoms, these have drawn apart: N–Al from 1.89 to 2.85 Å."}}, {"method": "HSE06", "charge": -3, "stable_for_fermi_levels_eV": null, "net_spin_μB": 1, "structure": "One N lies between the sites, with 3 Al at 1.76 to 1.91 Å and 1 N at 2.17 Å. One N lies between the sites, with 1 N at 1.51 Å and 3 Al at 1.76 to 1.96 Å. Those two atoms are 2.89 Å apart. Of the host's other atoms, these have drawn together: Al–N from 3.08 to 1.95 Å. Of the host's other atoms, these have drawn apart: N–Al from 1.90 to 2.95 Å and Al–N from 1.89 to 2.70 Å. Its largest moments, in μB, are 0.51 on N and 0.28 on N.", "energy_eV": {"HSE06": -746.631}, "of_which_Kumagai_Oba_correction_eV": 1.399}, {"method": "HSE06", "charge": -4, "stable_for_fermi_levels_eV": [5.2, 5.6], "net_spin_μB": 0, "structure": "One N lies between the sites, with 4 Al at 1.74 to 1.90 Å. One N lies between the sites, with 5 Al at 1.75 to 2.10 Å. One N lies between the sites, with 1 N at 1.49 Å and 3 Al at 1.76 to 1.96 Å. A 4-fold site of N is empty, 1.06 Å from the N, 1.66 Å from the N and 2.07 Å from the N. Of the host's other atoms, these have drawn together: N–Al from 3.08 to 2.11 Å. Of the host's other atoms, these have drawn apart: Al–N from 1.90 to 3.00 Å and Al–N from 1.89 to 2.73 Å.", "energy_eV": {"HSE06": -742.168}, "of_which_Kumagai_Oba_correction_eV": 2.599, "nearest_atoms": ["N 0.27 0.08 1.34", "N -1.29 -0.82 -0.36", "N 0.99 0.79 -1.29", "N 1.99 0.98 -2.39", "Al 1.56 0.87 0.48", "Al -0.36 -0.24 -1.73", "Al -1.49 0.66 0.92", "Al -0.12 -1.73 0.92", "Al 0.06 -0.04 3.19", "Al 1.58 2.64 -1.57", "Al -1.52 -2.61 -1.38", "Al -2.98 -0.12 -1.39", "N -3.33 0.01 0.48", "Al -3.02 -1.81 0.89", "N -1.60 -3.00 0.49", "Al 3.27 -0.08 -1.62", "N -0.01 -1.97 2.90", "N -1.64 0.86 2.90", "N 1.65 2.75 0.35", "N 1.66 0.90 3.47"], "next_state_found": {"method": "HSE06", "higher_by_eV": {"HSE06": 0.09}, "net_spin_μB": 0, "structure": "One N lies between the sites, with 4 Al at 1.74 to 1.90 Å. One N lies between the sites, with 1 N at 1.50 Å and 3 Al at 1.76 to 1.96 Å. One N lies between the sites, with 5 Al at 1.75 to 2.09 Å. A 4-fold site of N is empty, 1.07 Å from the N, 2.07 Å from the N and 1.65 Å from the N. Of the host's other atoms, these have drawn together: N–Al from 3.08 to 2.11 Å. Of the host's other atoms, these have drawn apart: N–Al from 1.89 to 2.73 Å and Al–N from 1.90 to 3.00 Å."}}, {"method": "HSE06", "charge": -5, "stable_for_fermi_levels_eV": null, "net_spin_μB": 1, "structure": "One N lies between the sites, with 5 Al at 1.77 to 2.08 Å. One N lies between the sites, with 3 Al at 1.77 to 1.86 Å and 1 N at 2.08 Å. One N lies between the sites, with 4 Al at 1.75 to 1.89 Å. One N lies between the sites, with 4 Al at 1.75 to 2.01 Å and 1 N at 2.08 Å. A 4-fold site of N is empty, 1.64 Å from the N, 4.10 Å from the N and 1.09 Å from the N. A 4-fold site of N is empty, 3.73 Å from the N, 1.08 Å from the N and 3.86 Å from the N. The two empty sites are 3.07 Å apart. Of the host's other atoms, these have drawn together: N–Al from 3.08 to 2.12 Å. Of the host's other atoms, these have drawn apart: Al–N from 1.90 to 2.89 Å. Its largest moments, in μB, are 0.45 on N and 0.39 on N.", "energy_eV": {"HSE06": -735.685}, "of_which_Kumagai_Oba_correction_eV": 4.059}, {"method": "HSE06", "charge": -6, "stable_for_fermi_levels_eV": null, "net_spin_μB": 0, "structure": "One N lies between the sites, with 5 Al at 1.82 to 2.05 Å. One N lies between the sites, with 4 Al at 1.75 to 1.92 Å. One N lies between the sites, with 5 Al at 1.79 to 2.16 Å. A 4-fold site of N is empty, 1.49 Å from the N, 1.18 Å from the N and 2.12 Å from the N. Of the host's other atoms, these have drawn together: Al–N from 3.08 to 1.94 Å and N–Al from 3.08 to 1.96 Å. Of the host's other atoms, these have drawn apart: Al–N from 1.90 to 3.24 Å and Al–N from 1.90 to 2.95 Å.", "energy_eV": {"HSE06": -730.321}, "of_which_Kumagai_Oba_correction_eV": 5.995}], "search": {"charges_tried": [-8, -7, -6, -5, -4, -3, -2, -1, 0, 1, 2, 3, 4], "r2SCAN_relaxations_in_the_small_cell": 860, "r2SCAN_relaxations_in_the_main_cell": 99, "HSE06_relaxations": 41}, "host_crystal": {"lattice": "relaxed in r²SCAN", "primitive_cell_Å": ["3.1066 0.0000 0.0000", "-1.5533 2.6904 0.0000", "0.0000 0.0000 4.9785"], "atoms_Å": ["Al 0.0000 1.7936 0.0010", "Al 1.5533 0.8968 2.4902", "N 0.0000 1.7936 1.9008", "N 1.5533 0.8968 4.3900"], "static_permittivity_in_r2SCAN_xx_yy_zz": [7.7, 7.7, 9.1], "supercells": {"small": {"atoms": 72, "nearest_image_Å": 9.6}, "main": {"atoms": 160, "nearest_image_Å": 12.4, "matrix": [[-4, 0, 0], [1, -2, 2], [2, 5, 0]], "k_point": [0.188, 0.145, 0.25]}, "large": {"atoms": 320, "nearest_image_Å": 15.9}}}, "notes_on_the_results": {"notes_with_values_in_HSE06_unless_they_name_another_method": ["N_i–N_i(-4) has more of the host's atoms off their sites than at -2, so its further carriers may be held by the rearranged host as much as by the defect.", "N_i–N_i(-4) has a charge correction of 2.6 eV, so its energy is less sure.", "N_i–N_i(-4) fits a point charge poorly, so its correction may be off by 0.2 eV, by a rough estimate.", "N_i–N_i(-6) was, in HSE06, 0.32 eV lower with its parts further apart, which isn't counted.", "N_i–N_i(-6) has more of the host's atoms off their sites than at -2, so its further carriers may be held by the rearranged host as much as by the defect.", "N_i–N_i(-6) has a charge correction of 6.0 eV, so its energy is less sure.", "N_i–N_i(-6) fits a point charge poorly, so its correction may be off by 0.6 eV, by a rough estimate."]}, "run_times": ["search of many r²SCAN relaxations, four at a time, in the small cell, 16 runs (73 to 74 atoms): 479 to 1,450 s each on 16 vCPUs (AMD EPYC).", "r²SCAN relaxation, in the main cell, 100 runs: 26 to 242 s each on 8 vCPUs (AMD EPYC, Intel Xeon).", "HSE06 band edges, in the primitive cell (4 atoms): 8 s on 32 vCPUs (AMD EPYC).", "r²SCAN band edges, in the primitive cell, 2 runs (4 atoms): 6 to 10 s each on 32 vCPUs (AMD EPYC).", "HSE06 relaxation, in the main cell, 42 runs: 5 to 17 s each on one H100.", "r²SCAN relaxation, in the large cell: 29 s on 32 vCPUs (AMD EPYC).", "r²SCAN relaxation, in the large cell, 6 runs: 5 to 7 s each on one H100.", "PBE0 relaxation, in the main cell, 7 runs: 4 to 6 s each on one H100.", "PBE0 band edges, in the primitive cell (4 atoms): 9 s on 32 vCPUs (AMD EPYC)."]}